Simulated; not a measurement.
{"film": "amorphous In–Ga–Zn oxide (In:Ga:Zn = 5:1:3)", "defect": "a doubly ionised oxygen vacancy", "series": "Oxygen vacancies in whole cells of amorphous In–Ga–Zn oxides, from film to film", "method": "Plane-wave PAW DFT in our DFT code, at the one k-point (¼, ¼, ¼) and at the film's own fixed lattice. r²SCAN found the structures, with the middle of a smooth cutoff at 330 eV in the searches and then at 540 eV. HSE06, DD-PBE0 and HISS are single points at those structures, at 510 eV. DD-PBE0 has 1/ε∞ = 0.255 of exact exchange, by the film's calculated ε∞, and HISS is a double range-separated hybrid. An even number of electrons was relaxed without spin, and then tested for a lower magnetic state in r²SCAN, but not in the hybrids. \"HSE06, relaxed\" has each structure converged again in HSE06. The search alone was at the k-point (½, ½, ½). A site is named by the metals about its O in the perfect film. A vacancy's site is the O's place that is left over when all O are matched to those by the least movement. The vacancy was relaxed at every O, and again with each near O halfway into it. Further starts came from a learned potential, which relaxed nine hard shakes at every O, and annealed the 16 lowest sites for 16 ps at up to 900 K. The neutral vacancy was relaxed at every O and about the lowest ionised forms, with metals drawn together, but had no anneal of its own, which may raise the level. A neutral form counts only if it keeps its electrons, though one that gives them to the conduction band may lie lower. A minimum or a hop wasn't kept if its atoms that move over 0.5 Å (16 or more, for a neutral form) form a chain across the cell, and so join their own images. A glass can relax for good when it's disturbed. So at low or limiting minima the defect was undone and the film relaxed, and any gain of over 0.05 eV was added back there, and at each minimum that is nearer to that film than to the first. That test can miss a gain, so a low site may still owe some of its depth to one. It can also find a gain that a form hadn't taken, which puts that form too high. A vacancy's O was put back in its own place and in other holes, 24 of them for the lowest sites. A minimum's chain across the cell was counted from the first film. But once the search had ended, up to two refused minima of charge +2 were tested further, if they lay over 0.05 eV under the lowest and had no chain as counted from a film that had relaxed for good. Each was kept if it stayed that low after more tests for a gain, and also after allowing for its change against plain vacancies in a cell four times as large. A gain that those tests found was also added back at any kept minimum that is nearer to its film than to every earlier one. The table's energies are r²SCAN single points at 540 eV on the search's structures. An O's lowest minimum may also be one that the search for hops came upon, and the low sites were searched hardest. The cell's lowest were relaxed again at 540 eV. A linear fit of ours, of the hybrids' energies to interatomic distances, then picked any further minima of charge +2 that a hybrid might put under the lowest, and up to three of those were converged too. One was passed over if it lay in another relaxed film, or if its own or a neighbour's undoing showed a gain in r²SCAN, or by that fit one of over half its depth in a hybrid. No value is the fit's. A formation energy has the Fermi level at the same method's conduction edge, with the atoms at rest, counts O from ½O₂ and H from ½H₂, and has Kumagai and Oba's correction for a charge's images, as the mean over the cell's converged structures at that charge. The level is the Fermi level at which the lowest forms that were found at the two charges tie, wherever they lie in the cell. It's counted from that edge, so one in the gap is negative. Lengths, charges and harmonic wavenumbers are r²SCAN's. In, Ga and Zn count as bonded to O within 2.65, 2.35 and 2.5 Å, and to H within 2.45, 2.2 and 2.25. A bond to O is broken or made if it passes that by 0.15 Å on both sides.", "film's_making": "The film is modelled by 6 cubic, periodic and stoichiometric cells of 168 atoms, with no surface and no hydrogen of their own. A learned potential cooled each from a melt, at 10 K/ps from 1,900 to 700 K, at no pressure. 2 more of this film's cells were dropped for beginning to crystallise. r²SCAN relaxed the cells to zero pressure, though a cube keeps a shear stress of about 1 GPa, and aged them: it put a vacancy (neutral, and +2) or a proton at each O, or a hydride beside each metal atom, relaxed, undid that and relaxed again, and kept any form that was over 0.04 eV lower with no O–O or metal–metal bond. A wider search can still find lower ones. A sputtered or ALD film isn't made so, and its structure may differ.", "known_errors": "In six cells of different compositions, r²SCAN's search for the ionised vacancy went on with more starts at every O, about 65% more hops and a longer anneal at 1,000 K, which lowered the lowest site in two, by 0.05 and 0.15 eV (2 and 10% of the long-range barrier). None of those cells was of lowered density. A minimum that is nearer to several relaxed films than to the first takes the greatest of their gains, which may be too much. At the search's own sites every method takes r²SCAN's gain, which the lowest has in about a third of the cells. Some of a site's depth in a hybrid may be a gain of the film's that r²SCAN lacks. The remaining tests were of defects at single sites in such films. Forms in five compositions were relaxed again in cells eight times as large, in r²SCAN at the lower cutoff and with no new search. Some bare vacancies then gave their electrons to the band, and fell by 0.4 to 1.5 eV (30% of r²SCAN's gap or more), so the small cell can hold forms that a film wouldn't. They were all three neutral ones whose filled level lay within 0.3 eV of the conduction edge, three of 13 from there to 0.7, and seven of nine at +1 within 0.6, but none of 13 deeper forms. With electrons kept at the defect, 39 levels moved by 0.05 eV (root mean square; 4% of that gap), and 81 formation energies by 0.06, but 20 others, in which more than five atoms move over 0.5 Å, by 0.18 (15%). At the same structures, 16 r²SCAN levels differed in VASP by 0.04 eV, and 40 formation energies by 0.07 (root mean squares; 3 and 5% of the gap). From each method's conduction edge, 29 levels lay on average 0.57 eV higher in r²SCAN than in the RPA with G₀W₀'s edge, and 0.40 higher in HSE06 (19 and 14% of G₀W₀'s gap). DD-PBE0's and HISS's differed from the RPA's by 2 and 5% of it (root mean squares), though their gaps are 17% wider.", "lab_check": "We found no measured thermodynamic level or formation energy of this defect in an amorphous film, so those and their trends with composition are unchecked. In crystalline ZnO, each method makes the vacancy deep, with no stable +1 charge, as is observed. Its filled level's depth there was 32% (1.0 eV) less than its absorption peak's energy in HSE06, which misses our bar of 0.8 eV, and 9 to 11% less in DD-PBE0 and HISS. With no bar set, 53 neutral vacancies' filled levels in amorphous InGaZnO₄ were compared with the mean optical depths of states in two sorts of transistor, which were put down to vacancies only by comparison with DFT. On average HSE06's were 17 and 31% too shallow, DD-PBE0's 36 and 13% too deep, and HISS's within 15%. HSE06's gap of amorphous InGaZnO₄ is 21% under measured ones, and DD-PBE0's and HISS's are 8 to 9% over.", "cell": {"name": "cell 6", "atoms": "In40 Ga8 Zn24 O96", "side_Å": 12.89, "film's_density_g/cm³": 6.31, "defects_per_cm³": "5e+20"}, "table_in_r²SCAN": {"columns": "the O that was taken out and its metals; after a plain relaxation, the O whose place is vacant, the furthest move of an atom in Å and the energy; and the energy of the lowest minimum that was found with the first O's place vacant. Energies are in eV, over the table's lowest.", "rows": ["72 In2Zn 72 0.5 1.64 0.64", "73 InGaZn 73 1.3 1.38 1.26", "74 In2Zn2 74 0.6 1.71 1.71", "75 In3Zn 75 0.7 1.60 1.15", "76 In3Zn 76 1.1 1.17 0.99", "77 InGaZn2 77 1.1 1.66 1.63", "78 In3Zn 78 0.5 1.69 1.24", "79 In2Ga 137 1.5 0.84 0.94", "80 In2Zn 80 0.8 0.72 0.72", "81 InGa2Zn 81 0.7 1.10 0.87", "82 In3Zn 82 0.8 1.97 1.97", "83 In3 83 1.1 0.56 0.55", "84 GaZn3 84 1.2 0.61 0.49", "85 In2Zn 85 0.5 1.73 1.45", "86 In2Zn2 86 0.7 1.22 0.27", "87 In3Ga 141 1.9 1.03 2.23", "88 In3Zn 150 2.9 1.17 none", "89 In3Zn 144 2.5 1.14 1.24", "90 InGaZn2 90 1.0 1.15 0.79", "91 In2Zn2 91 0.8 1.04 0.48", "92 In4 98 1.8 0.91 2.11", "93 In2Ga 93 1.4 1.71 1.43", "94 In4 119 2.2 0.30 0.73", "95 In4 95 1.1 1.33 1.33", "96 GaZn2 96 1.3 2.04 2.02", "97 In3Zn 97 0.8 1.21 1.21", "98 In3 98 0.7 0.74 0.49", "99 In2GaZn 99 0.9 1.49 0.97", "100 In2Zn2 100 0.6 2.18 2.18", "101 InGaZn2 101 0.7 0.60 0.12", "102 In2Zn2 102 0.6 1.09 1.09", "103 In4 103 0.4 2.20 2.19", "104 In2GaZn 104 1.0 2.07 1.53", "105 InGa2 105 1.3 1.48 1.48", "106 In3Zn 106 0.6 1.46 1.35", "107 In2Ga 117 2.5 0.50 2.25", "108 In2Zn 108 1.2 1.62 1.39", "109 In3Zn 109 0.5 1.11 0.72", "110 In2GaZn 110 0.9 1.20 1.12", "111 In3Zn 111 1.1 1.58 1.56", "112 In3Zn 106 2.8 1.46 3.01", "113 In3Ga 113 0.6 1.02 0.00", "114 InGaZn 114 1.0 1.73 1.68", "115 InGa2Zn 115 1.2 0.50 0.17", "116 In3Zn 116 1.2 0.87 0.87", "117 In3 117 1.6 0.50 0.38", "118 InZn2 118 1.1 2.39 0.33", "119 InZn3 119 0.8 0.19 0.19", "120 In2Zn 120 1.1 1.07 1.07", "121 InGaZn 121 0.6 1.52 1.02", "122 In2Zn2 122 0.8 2.07 1.81", "123 In2Zn2 123 0.7 1.22 0.96", "124 In4 124 0.7 1.94 1.85", "125 In4 98 2.2 0.74 0.95", "126 InZn3 126 0.8 1.77 1.62", "127 In2Zn2 127 1.1 1.03 1.03", "128 InGa2 128 0.6 1.13 0.66", "129 InGaZn2 129 0.7 1.90 1.90", "130 In3Zn 119 2.0 0.19 none", "131 In2Zn2 131 1.1 0.94 0.67", "132 InZn3 132 1.4 0.91 0.61", "133 In3Zn 133 0.8 1.99 1.99", "134 In3 134 0.9 1.50 1.50", "135 In3 135 0.8 1.82 1.77", "136 In2GaZn 136 0.5 2.10 1.58", "137 In3Ga 137 1.3 0.88 0.72", "138 In3Ga 138 1.4 1.24 1.06", "139 In3Zn 139 2.0 1.42 1.42", "140 In3Zn 140 0.7 1.97 1.96", "141 In2Zn2 141 0.7 1.44 0.56", "142 In2Zn 101 1.6 0.66 0.67", "143 In2Zn2 143 1.4 1.40 1.40", "144 In3Zn 144 0.5 1.24 1.14", "145 In3 145 0.6 2.34 2.28", "146 GaZn2 119 1.5 1.50 1.54", "147 InGaZn2 147 1.1 1.32 1.31", "148 In3 148 0.6 1.40 1.40", "149 InGa2 81 1.6 1.36 1.40", "150 In4Zn 150 0.8 1.17 1.17", "151 In2Zn2 151 0.7 0.87 0.13", "152 In3Zn 152 1.2 1.53 1.53", "153 In2Zn2 153 0.8 0.59 0.59", "154 In3Ga 121 1.6 1.95 1.72", "155 In2Zn2 155 0.9 0.59 0.41", "156 InGaZn 156 1.2 2.32 1.82", "157 In3Zn 157 0.9 2.02 2.02", "158 In4 158 1.7 1.02 0.95", "159 In4 159 0.8 1.84 1.58", "160 In4Zn 160 1.0 1.13 1.11", "161 In2Zn2 161 1.4 2.06 2.06", "162 In4Zn 162 1.4 1.48 1.47", "163 In3Ga 163 0.6 1.10 1.00", "164 In3Zn 164 0.7 1.56 1.03", "165 In2Zn2 165 0.4 1.17 1.17", "166 InZn3 166 1.1 0.33 0.27", "167 Ga2Zn2 167 1.5 0.89 0.89"], "after_a_plain_relaxation": {"mean_eV": 1.31, "standard_deviation_eV": 0.52, "mean_by_metals_eV": {"InZn3": "0.80 at 4 sites", "In2Ga": "1.01 at 3 sites", "In3Ga": "1.20 at 6 sites", "In2Zn": "1.24 at 6 sites", "In4Zn": "1.26 at 3 sites", "In3": "1.27 at 7 sites", "In4": "1.29 at 8 sites", "In2Zn2": "1.29 at 16 sites", "InGa2": "1.32 at 3 sites", "InGaZn2": "1.33 at 5 sites", "In3Zn": "1.42 at 20 sites", "In2GaZn": "1.71 at 4 sites", "InGaZn": "1.74 at 4 sites"}}}, "cell's_gap_eV": {"r²SCAN": 1.07, "HSE06": 2.14, "DD-PBE0": 2.88, "HISS": 3.07, "HSE06, relaxed": 2.16}, "lowest_at_charge_+2": [{"site": "O 113 (In3Ga)", "its_metals_in_the_perfect_film_(and_how_many_O_each_has)": "In at 2.14 Å (6 O), In at 2.20 Å (6 O), In at 2.21 Å (6 O), Ga at 2.22 Å (6 O)", "film's_change": {"furthest_move": "O by 1.60 Å", "move_over_0.5_Å": "9 O and 4 Zn", "bonds_broken": "2 In–O, 1 Ga–O and 5 Zn–O", "bonds_made": "4 In–O and 6 Zn–O"}, "atoms_within_3.5_Å_xyz": "O -1.59 -0.25 -0.66; O 1.57 -0.51 0.67; In 0.87 1.17 1.72; In -1.16 1.74 -1.11; Ga -1.98 -1.01 0.96; O 0.58 2.39 -0.08; O -1.20 0.09 2.24; In 2.16 -0.65 -1.26; O -0.88 -2.52 1.16; O 1.22 -2.98 -0.86; O 0.99 -0.85 -3.08; In -0.86 -3.09 -1.06", "formation_energy_eV": {"r²SCAN": 1.36, "HSE06": 1.27, "DD-PBE0": 1.92, "HISS": 2.08, "HSE06, relaxed": 1.34}}, {"site": "O 113 (In3Ga)", "its_metals_in_the_perfect_film_(and_how_many_O_each_has)": "In at 2.14 Å (6 O), In at 2.20 Å (6 O), In at 2.21 Å (6 O), Ga at 2.22 Å (6 O)", "film's_change": {"furthest_move": "O by 1.63 Å", "move_over_0.5_Å": "10 O, 5 Zn and 2 In", "bonds_broken": "4 In–O, 1 Ga–O and 7 Zn–O", "bonds_made": "5 In–O and 7 Zn–O"}, "atoms_within_3.5_Å_xyz": "O -1.59 -0.30 -0.68; O 1.56 -0.56 0.61; In 0.87 1.12 1.66; In -1.15 1.67 -1.13; Ga -1.97 -1.04 0.95; O 0.58 2.36 -0.11; O -1.20 0.07 2.23; In 2.34 -0.53 -1.29; O -0.87 -2.56 1.18; O 1.04 -0.86 -3.05; In -0.84 -3.14 -1.05; O 1.22 -3.15 -0.85", "formation_energy_eV": {"r²SCAN": 1.44, "HSE06": 1.32, "DD-PBE0": 1.97, "HISS": 2.06, "HSE06, relaxed": 1.38}}], "lowest_at_charge_0,_from_216_starts": [{"site": "O 108 (In2Zn)", "trapped_electrons": {"of_the_highest_filled_level": "Zn with 2 O has 20% (and gains 0.55 e), In with 4 O has 16% (and gains 0.50 e)", "closest_of_those_metals": "Zn–In at 2.50 Å, against 3.14 in the perfect film"}, "film's_change": {"furthest_move": "Zn by 1.07 Å", "move_over_0.5_Å": "1 Zn, 1 O and 1 In", "bonds_broken": "1 In–O and 2 Zn–O", "bonds_made": "1 In–O and 1 Zn–O"}, "atoms_within_3.5_Å_xyz": "Zn 0.84 -0.39 1.22; In -1.61 -0.62 0.74; In 0.78 -1.40 -1.64; O -1.23 -1.15 -1.98; O 1.10 -2.62 0.11; O -1.54 2.02 -1.47; O 2.74 -0.35 1.08; O -1.80 1.68 1.66; O 1.08 0.38 -2.95; Zn 0.06 1.98 -2.55; Zn -2.40 0.44 -2.13; O -3.33 0.06 -0.36; O 1.02 -0.24 3.21", "formation_energy_eV": {"r²SCAN": 2.75, "HSE06": 2.51, "DD-PBE0": 2.53, "HISS": 2.85, "HSE06, relaxed": 2.5}}, {"site": "O 118 (InZn2)", "trapped_electrons": {"of_the_highest_filled_level": "In with 4 O has 19% (and gains 0.68 e), Zn with 3 O has 15% (and gains 0.37 e)", "closest_of_those_metals": "In–Zn at 2.64 Å, against 3.47 in the perfect film"}, "film's_change": {"furthest_move": "O by 1.84 Å", "move_over_0.5_Å": "4 O, 3 In and 1 Zn", "bonds_broken": "2 In–O and 2 Zn–O", "bonds_made": "2 In–O and 2 Zn–O"}, "atoms_within_3.5_Å_xyz": "In 1.07 0.94 -0.63; Zn 0.84 -1.36 0.65; Zn -1.16 0.74 1.27; O -0.74 2.27 -0.07; O -0.52 -1.13 2.12; O 0.11 0.40 -2.65; Ga 0.15 -1.48 -2.41; O -1.51 -1.88 -1.69; O -3.02 0.27 0.89; O 2.37 -1.37 1.86; O 1.90 2.83 -0.03; O 0.81 -3.33 0.29; In -3.26 -0.74 -1.02", "formation_energy_eV": {"r²SCAN": 2.79, "HSE06": 2.51, "DD-PBE0": 2.53, "HISS": 2.8, "HSE06, relaxed": 2.51}}], "level_(+2/0)_from_the_conduction_edge_eV": {"r²SCAN": 0.69, "HSE06": 0.62, "DD-PBE0": 0.3, "HISS": 0.37, "HSE06, relaxed": 0.58}, "methods_agree_on_its_sign": true, "notes": ["The defect was undone at 80 minima of charge +2, and the film gained under 0.05 eV at each."], "run_times": ["rough r²SCAN relaxations of a search, in our DFT code, 118 runs (167 atoms): 65 to 1,787 s each on 4 vCPUs (AMD EPYC, Intel Xeon).", "relaxations with a learned potential, and not DFT, 2 runs (167 atoms): 52 to 67 s each on one shared H100.", "anneals by molecular dynamics, and relaxations with a learned potential, and not DFT, 2 runs (167 atoms): 174 to 326 s each on one shared H100.", "r²SCAN single points at the search's sites, with the search for lower states, in our DFT code, 7 runs (167 atoms): 2,820 to 4,756 s each on 8 vCPUs (AMD EPYC, Intel Xeon).", "r²SCAN relaxation and single point, in our DFT code, 9 runs (167 to 168 atoms): 177 to 394 s each on 8 vCPUs (AMD EPYC, Intel Xeon).", "single points in HSE06, DD-PBE0, HISS, with the search for lower states, in our DFT code, 18 runs (167 atoms): 40 to 62 s each on one H100.", "HSE06 relaxation and single point, in our DFT code, 8 runs (167 atoms): 23 to 37 s each on one H100.", "single points in HSE06, DD-PBE0, HISS, with the search for lower states, in our DFT code (168 atoms): 61 s on one H200.", "HSE06 relaxation and single point, in our DFT code (168 atoms): 23 s on one H200.", "rough r²SCAN relaxations of a search, in our DFT code (168 atoms): 57 s on 8 vCPUs (AMD EPYC).", "single points in r²SCAN, HSE06, DD-PBE0, HISS, with the search for lower states, in our DFT code (168 atoms): 125 s on one H200.", "single points in HSE06, with the search for lower states, in our DFT code (168 atoms): 42 s on one H200.", "the whole cell's rough r²SCAN force constants, by finite differences, in our DFT code, 16 runs (167 atoms): 137 to 196 s each on one H100.", "r²SCAN saddle search and single point, in our DFT code, 10 runs (167 atoms): 198 to 347 s each on 8 vCPUs (AMD EPYC, Intel Xeon).", "HSE06 saddle search and single point, in our DFT code, 10 runs (167 atoms): 29 to 40 s each on one H100.", "the molecule O₂ in each method, in our DFT code (2 atoms): 43 s on one H200."]}